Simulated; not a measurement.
{"formula": "BaSrMgBi2", "space_group": "Cmc2_1", "property": "large polarons", "method": {"name": "r²SCAN+rVV10, by Fröhlich's model and Feynman's solution of it, from the band masses, the Born charges and the vibrations at Γ, with the response to a field in r²SCAN", "program": "dft", "known_error": "In our tests on six simple semiconductors and halides, the electrons' coupling lay within 20% of the value that follows from measurements in five (listed by Devreese, arXiv:cond-mat/0004497) and was half of it in CuCl (whose measured phonon we took from memory), and holes, edges of d or f bands and compounds of Pb, Bi or Po weren't tested."}, "notes": ["Spin–orbit coupling is left out. Where an edge is made of the levels of Bi, other than s levels, it can change that carrier's mass severalfold, and the other values change with the mass.", "Masses are in electron masses, at the polar phonons' energy from each band edge, and α is the Fröhlich coupling. The model leaves out short-range forces, which can trap a carrier whatever its α.", "Here k is in the reciprocal vectors of the cell that is given.", "The remaining notes are on the crystal's structure and ground state.", "The ground state's two gaps alone don't show whether spin–orbit coupling has inverted the bands.", "Without spin–orbit coupling, the gap in r²SCAN+rVV10 of a compound of Pb, Bi or Po can be far wider than the real one, as it is in PbTe and Bi₂Te₃.", "With spin–orbit coupling a gap in r²SCAN+rVV10 is usually too narrow, unless the bands are inverted, so it needn't be nearer the real one than the gap without."], "caution": "Some of these results are doubtful; see the notes after them.", "structure": {"cell": {"a": 4.951, "b": 18.918, "c": 7.881}, "sites": [["Ba", "4a", 0, 0.201, 0], ["Sr", "4a", 0, 0.0228, 0.3029], ["Mg", "4a", 0, 0.4067, 0.1404], ["Bi", "4a", 0, 0.1667, 0.5471], ["Bi", "4a", 0, 0.4382, 0.5183]], "relaxed_in": "r²SCAN+rVV10", "starting_structure": "a guess, made by putting other elements into another crystal's structure, and relaxing or resizing it with learned potentials"}, "values": {"electron_frohlich_coupling": 0.699, "electron_polaron_binding_meV": 11, "electron_polaron_mass_m_e": 0.32, "hole_frohlich_coupling": 0.689, "hole_polaron_binding_meV": 11, "hole_polaron_mass_m_e": 0.3, "mean_longitudinal_polar_phonon_meV": 15}, "ground_state": {"method": "r²SCAN+rVV10", "program": "dft", "energy_above_hull_meV_per_atom": 0, "magnetic_order": "none"}, "notes_on_the_results": {"notes": ["ε∞ is 10.24 and ε₀ is 17.0, and 1/ε∞ − 1/ε₀, as a mean over directions, is 0.0388. The longitudinal polar modes that screen most lie between 8 and 29 meV. One mean stands for them only roughly.", "Electrons, at the zone-boundary point k = (0, 1, 0): the conductivity mass is 0.28, and α uses ⟨√m⟩² = 0.34. Summed over the polar modes, α is 0.70, and with a mean phonon of 15 meV the length √(ħ/2mω) is 27.2 Å. The polaron is bound by 10.7 meV, and its mass is 0.32. With the band's anisotropy, the coupling is taken to add to the polaron's mass as α = 0.85 would in a round band. By direction and band, the masses run from about 0.13 to 0.73 or more, so one mass stands for them only roughly.", "Holes, at Γ: the conductivity mass is 0.24, and α uses ⟨√m⟩² = 0.36. Summed over the polar modes, α is 0.69, and with a mean phonon of 16 meV the length √(ħ/2mω) is 26.0 Å. The polaron is bound by 10.9 meV, and its mass is 0.30. With the band's anisotropy, the coupling is taken to add to the polaron's mass as α = 1.13 would in a round band. By direction and band, the masses run from about 0.085 to 1.2 or more, so one mass stands for them only roughly.", "With so narrow a calculated gap, ε∞ and a light band's mass can be far off, and the polarons' values with them.", "Spin–orbit coupling more than halves the gap in r²SCAN+rVV10, so these values, which leave it out, may be far off."]}, "run_times": {"this_property": ["r²SCAN+rVV10 finite-difference Γ-point phonons with their ground state (10 atoms, 60 k-points): 1.7 min on 16 vCPUs (AMD EPYC).", "r²SCAN DFPT permittivity and Born charges with their ground state (10 atoms, 60 k-points, 360-point k-mesh for the density and further k-points of its own for the field's response): 2.8 min on 16 vCPUs (AMD EPYC).", "r²SCAN+rVV10 single point with band energies, 2 runs (10 atoms, 60 k-points, bands at 56 k-points): 16 to 17 s each on 16 vCPUs (AMD EPYC).", "Together these used 81 vCPU-minutes."]}}